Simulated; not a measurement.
{"formula": "As2O5", "space_group": "P2_12_12_1", "property": "a calculation that gave no result", "of": "relaxed structure and ground state", "method": {"name": "r²SCAN", "program": "ABINIT 10.8.3", "in_general": "The crystal is relaxed with density functional theory in ABINIT, a plane-wave PAW code, using r²SCAN, a meta-GGA functional, with spin. DFT starts from a learned potential's guess (PET-MAD or PET-OMat) where that lies near the starting structure, and from the starting structure too where the guess goes far. A few collinear magnetic orders are tried wherever a moment survives, and the relaxation keeps the starting symmetry unless such an order lowers it. All this is at 0 K, for perfectly ordered crystals, without zero-point energy, spin–orbit coupling, a Hubbard U or long-range dispersion forces. ABINIT's PAW files are the JTH set, which was made with PBE."}, "notes": ["Its times may leave out other runs that it had begun."], "structure": {"relaxed_in": null, "starting_structure": "a measured one from the Crystallography Open Database", "before_relaxation": {"space_group": "P2_12_12_1", "cell": {"a": 4.626, "b": 8.45, "c": 8.646}, "sites": [["As", "4a", 0.116, 0.0326, 0.2836], ["As", "4a", 0.1216, 0.6525, 0.9015], ["O", "4a", 0.05, 0.0061, 0.4743], ["O", "4a", 0.0951, 0.3166, 0.5403], ["O", "4a", 0.1329, 0.1061, 0.7547], ["O", "4a", 0.1683, 0.5155, 0.3324], ["O", "4a", 0.2112, 0.2257, 0.251]]}}, "notes_on_the_results": {"notes": ["The electrons did not reach self-consistency."]}, "run_times": {"this_calculation": ["ABINIT, r²SCAN single point, 2 runs (28 atoms): 11 min (16 k-points, spin-polarised, light settings) and 12 min (60 k-points) on 16 vCPUs.", "The learned potential PET-OMat, finite-difference Hessian to precondition DFT's relaxation (28 atoms): 12 s on 4 vCPUs (AMD EPYC).", "ABINIT, r²SCAN relaxation (28 atoms, 16 k-points, 2 steps): 12 min on 16 vCPUs (AMD EPYC).", "ABINIT, r²SCAN single point with band energies, with its SCF unconverged, 3 runs (28 atoms): from 30 min (45 k-points) to 43 min (60 k-points) on 16 vCPUs (AMD EPYC), summing to 1.9 h.", "ABINIT, check of an input that wasn't run, unfinished: 1 s on 16 vCPUs (AMD EPYC).", "Together these used 40 vCPU-hours."]}}